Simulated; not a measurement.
{"formula": "NbRhPd2", "space_group": "I4/mmm", "property": "Bader charges", "method": {"name": "r²SCAN, with Bader's analysis of the density", "program": "our DFT code", "known_error": "In our tests on over 100 crystals, our DFT code's and VASP's mean charges of an element differed by 0.01 e in the median, and by about 0.3 e at most, in perchlorates, where our DFT code's match a calculation with all the electrons."}, "notes": ["A Bader charge is not an oxidation state: in a salt it's usually smaller, and in an alloy it also counts how the atoms share the space.", "Our own script averages the atoms' charges, and gives any maximum of the density on a bond between two like atoms of a non-metal or metalloid to those atoms.", "Electrons between the atoms, as in an electride, count as an atom's unless the density has a maximum there."], "values": {"mean_charges_e": {"Nb": 1.48, "Rh": -0.53, "Pd": -0.48}, "mean_basin_volumes_Å3": {"Nb": 12.6, "Rh": 16.1, "Pd": 15.7}}, "structure": {"cell": {"a": 3.85, "c": 8.106}, "sites": [["Nb", "2a", 0, 0, 0], ["Rh", "2b", 0, 0, 0.5], ["Pd", "4d", 0, 0.5, 0.25]], "relaxed_in": "r²SCAN", "starting_structure": "a calculated one from the Alexandria database"}, "ground_state": {"method": "r²SCAN", "program": "our DFT code", "energy_above_hull_meV_per_atom": 66, "magnetic_order": "none"}, "run_times": {"this_property": ["Our DFT code, r²SCAN single point with Bader charges (4 atoms, 3,456 k-points): 20 s on 4 vCPUs (Intel Xeon)."]}}